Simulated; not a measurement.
{"formula": "MgMoF6", "space_group": "R-3", "property": "dielectric response", "method": {"name": "r²SCAN+U (U = 2.7 eV on Mo) finite displacements for the vibrations and the Born charges, by forces and Berry phases, and HSE06 perturbation theory for the electronic permittivity, at 0 K, in its magnetic order", "program": "dft", "known_error": "In our tests of this method on magnetic insulators in which HSE06 gave a value, most of them with a U, the electronic permittivity was typically 5% from the measured one (12 crystals, whose mean errors reached 10%), and the static one typically 7% (15, many measured at room temperature, whose mean errors reached 21%), but no tested crystal had a moment on a 4d or 5d metal."}, "notes": ["Perturbation theory here doesn't take r²SCAN with spin, so the electronic permittivity is HSE06's, on the same structure.", "The indices and the reflectance, at normal incidence, hold well below the gap and above the vibrations, and the polarisability is by Clausius and Mossotti's relation. A single permittivity is a mean over directions, and the single index and the reflectance follow from the mean electronic permittivity. The principal indices are listed lowest first, and the birefringence is their spread.", "Tensors have x along a and y in the plane of a and b, and a Born tensor is that of the atom at its site's listed position, with a row for each direction of the field.", "The listed frequencies are harmonic, at Γ and transverse, with each degenerate set given once. Stability away from Γ wasn't calculated.", "The remaining notes are on the crystal's structure and ground state.", "The gap in r²SCAN+U may be too narrow, but a U on Mo or W can also open a gap in a crystal that is really a metal.", "r²SCAN+U can choose the wrong magnetic order, or give one to a crystal that really has none."], "caution": "The crystal's structure or ground state is in some doubt; see the notes after the results.", "structure": {"cell": {"a": 5.136, "c": 13.934}, "sites": [["Mg", "3a", 0, 0, 0], ["Mo", "3b", 0, 0, 0.5], ["F", "18f", 0.0039, 0.3882, 0.2507]], "relaxed_in": "r²SCAN+U (U = 2.7 eV on Mo)", "starting_structure": "a calculated one from the Materials Project"}, "values": {"static_permittivity": 5.36, "electronic_permittivity": 2.21, "ionic_permittivity": 3.15, "refractive_index": 1.49, "principal_refractive_indices": [1.482, 1.482, 1.493], "birefringence": 0.011, "reflectance_below_the_gap": 0.038, "electronic_polarisability_Å3_per_formula_unit": 7.27, "static_permittivity_tensor": [[5.36, 0, 0], [0, 5.36, 0], [0, 0, 5.36]], "electronic_permittivity_tensor": [[2.2, 0, 0], [0, 2.2, 0], [0, 0, 2.23]], "born_charges_e": [{"site": "Mg", "mean": 2.39, "tensor": [[2.33, -0.34, 0], [0.34, 2.33, 0], [0, 0, 2.53]]}, {"site": "Mo", "mean": 4.23, "tensor": [[4.18, 0.14, 0], [-0.14, 4.18, 0], [0, 0, 4.32]]}, {"site": "F", "mean": -1.1, "tensor": [[-1.1, -0.44, 0.5], [-0.51, -1.07, 0.48], [0.51, 0.46, -1.14]]}], "infrared_active_frequencies_cm-1": [156, 217, 236, 249, 385, 396, 541, 553], "permittivity_that_each_adds": [0.61, 0.04, 0.52, 0.51, 0.33, 0.14, 0.65, 0.34], "other_optical_frequencies_cm-1": [107, 189, 234, 257, 366, 647], "highest_polar_longitudinal_frequency_cm-1": 692}, "ground_state": {"method": "r²SCAN+U", "program": "dft", "energy_above_hull_meV_per_atom": 0, "magnetic_order": "ferromagnetic", "kind_of_order_is_decided_in_this_method": false}, "notes_on_the_results": {"notes": ["Of the 3.15 that the ions add to the mean permittivity, 0.65 comes from the vibration at 541 cm⁻¹ (kinetic energy 80% F and 20% Mo), 0.61 from that at 156 cm⁻¹ (93% F) and 0.52 from that at 236 cm⁻¹ (75% F and 16% Mg). The polar vibrations' mean frequency, weighted by what each adds and taken over inverse squares, is 251 cm⁻¹.", "The lowest optical vibration's kinetic energy is 100% F, and the highest one's 100% F.", "The structure's symmetry forbids piezoelectricity.", "For comparison, the crystal was relaxed again and calculated wholly in PBEsol, with a U of 4.38 eV on Mo. Its volume there is 5.1% larger. Its gap on the k-mesh is then 2.06 eV. That gives a mean electronic permittivity of 2.28 and a static one of 5.41, with the lowest vibration at 83 cm⁻¹. That relaxation, and any run in PBEsol with phonons or Berry phases, count in this record's times, but not in its values.", "The remaining notes are on the crystal's structure and ground state.", "The magnetic order is undecided, since the lowest states are too close to rank with confidence."]}, "run_times": {"this_property": ["r²SCAN+U finite-difference Γ-point phonons with their ground state (8 atoms, 162 k-points, spin-polarised): 72 s on 16 vCPUs (AMD EPYC).", "r²SCAN+U single point with Berry-phase polarisation (8 atoms, 6×6×6 k-mesh, spin-polarised): 9 s on 4 vCPUs (AMD EPYC).", "r²SCAN+U single point with Berry-phase polarisation, 8 runs (8 atoms, 6×6×6 k-mesh, spin-polarised): 13 to 17 s each on 16 vCPUs (AMD EPYC), summing to 2.0 min.", "HSE06 single point (8 atoms, 50 k-points, spin-polarised): 31 s on 16 vCPUs (AMD EPYC).", "HSE06 DFPT permittivity and Born charges with their ground state (8 atoms, 50 k-points, further k-points of its own for the field's response, spin-polarised): 97 s on 16 vCPUs (AMD EPYC).", "PBEsol+U single point, 5 runs (8 atoms, spin-polarised): from 5 s (4×4×4 k-mesh, light settings) to 7 s (98 k-points) on 4 vCPUs (AMD EPYC), summing to 29 s.", "PBEsol+U search for the lowest filling of the orbitals, 2 runs (8 atoms, 3×3×3 k-mesh, spin-polarised, light settings): 3 to 12 s each on 4 vCPUs (AMD EPYC).", "PBEsol+U relaxation (8 atoms, 98 k-points, spin-polarised, 7 steps): 7 s on 4 vCPUs (AMD EPYC).", "PBEsol+U single point with band energies, 2 runs (8 atoms, 7×7×7 k-mesh, spin-polarised): 12 s (bands at 28 k-points) and 17 s (bands at 91 k-points) on 4 vCPUs (AMD EPYC).", "PBEsol+U DFPT Γ-point phonons, permittivity and Born charges with their ground state (8 atoms, 5×5×5 k-mesh, further k-points of its own for the field's response, spin-polarised): 25 s on 16 vCPUs (AMD EPYC).", "Together these used 98 vCPU-minutes."]}}